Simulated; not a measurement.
{"guest": "Sn", "face": "δ-Ni₂Si(100)", "about": "Sn in place of Si, from the face inwards. That bears on whether it gathers at the face of a growing film of Ni2Si, or is buried in it. The face was cut from the crystal with a = 5.02, b = 3.71, c = 7.04 Å, with Ni outermost.", "method": "Plane-wave PAW DFT in VASP 6.6.1, with its usual datasets at 450 eV. rev-vdW-DF2 made the structures, from the proposals of the learned potential PET-MAD. RPBE, BEEF-vdW and r²SCAN+rVV10 are single points on those, with all lengths scaled to each one's own lattice. The face is an ideal one, in a small cell with no other defect, and energies are electronic unless they say otherwise. The slab is Ni40Si20, 11.9 Å thick with its lowest 24 atoms held, in a cell of 0.52 nm² by 25.6 Å. Its k-mesh is 3×3 for structures and 4×5 shifted for energies, which are extrapolated from a Gaussian smearing of 0.2 eV, and have a dipole correction. The slab's runs have no spin, and each state was tested for a magnet from one start in rev-vdW-DF2. As the clean slab relaxed, an atom moved by 0.44 Å from the ideal cut. Against rev-vdW-DF2's, lengths are +1.2% in RPBE, +0.7% in BEEF-vdW, -0.9% in r²SCAN+rVV10. The guest is counted from solid α-Sn, and the atom that it replaces from solid Si, which needn't be in equilibrium with this compound.", "search": "One Si atom was replaced in each of 3 of its planes. At each site, PET-MAD relaxed 32 starts up to 1.5 Å off the site, and DFT the lowest one or two that stayed within 2.4 Å of it and left the other atoms on theirs. Any structure in which whole planes of the film had slid was set aside, even if lower, since these values are for the unfaulted film. The guest may be lower between the atoms, on top of the face, or where a neighbour has filled the site, none of which is sought here, and nor is any barrier.", "known_errors": ["Our check against measurements, mostly quoted ones, had only lone atoms in pure metals, with no halogen and only two on a lattice site. It added the interstitials' zero-point energies. For the deepest H's energy against the enthalpy of solution in the bulk, in 14 cases (H), rev-vdW-DF2 was off by a mean 0.11 eV (24% of their mean size), and by 21% in the changes between them, which met our mark. The first figure is 42% in RPBE, 52% in BEEF-vdW and 23% in r²SCAN+rVV10. For the face's state against the deepest, beside the enthalpy of segregation, in 15 cases (C, S, Si and H), rev-vdW-DF2 was off by a mean 0.29 eV (23% of their mean size), and by 56% in the changes between them, which missed our mark. The first figure is 25% in RPBE, 25% in BEEF-vdW and 30% in r²SCAN+rVV10. Those on a lattice site were off by 0.70 eV (50%) and 0.75 eV (79%), against measurements that we had marked beforehand as weak.", "In random samples, the differences between a case's states and tops moved by a mean 0.01 eV (1% of their mean size) and at most 0.10 eV, in 174 cases, with two more k-points each way in rev-vdW-DF2. Lone atoms' formation energies then moved by a mean 0.01 eV (1% of their mean size) and at most 0.14 eV, in 171 cases. The Bader charges' grid wasn't tested.", "Our DFT code, a second code with its own datasets, differed on the energies between states and tops by a mean 0.02 eV (1% of their mean size) and at most 0.14 eV, in 122 cases, and in r²SCAN+rVV10 by a mean 0.02 eV (1% of their mean size) and at most 0.15 eV, in 122 cases. It didn't repeat the formation energies.", "On lattice sites, a larger slab moved those differences in rev-vdW-DF2 by a mean 0.11 eV (13% of their mean size) and at most 0.53 eV, in 18 cases, and the formation energies by a mean 0.09 eV (5% of their mean size) and at most 0.59 eV, in 20 cases.", "Between the atoms, a larger slab moved those differences in rev-vdW-DF2 by a mean 0.08 eV (4% of their mean size) and at most 0.37 eV, in 9 cases, and the formation energies by a mean 0.05 eV (4% of their mean size) and at most 0.20 eV, in 9 cases.", "With three times the starts, on the same potential, 1 of 119 states and 1 of 15 tops were new or over 0.05 eV lower."], "sites": [{"site_under_the_outermost_atoms_Å": 0.6, "the_guest_lies": "beside or over the vacancy, rather than in it", "formation_energy_eV": {"rev-vdW-DF2": 0.35, "RPBE": 0.45, "BEEF-vdW": 0.37, "r²SCAN+rVV10": 0.46, "range": "0.11 eV, 27% of their mean size", "signs": "agree"}, "energy_over_that_at_3.5_Å_eV": {"rev-vdW-DF2": -1.31, "RPBE": -1.29, "BEEF-vdW": -1.36, "r²SCAN+rVV10": -1.43, "range": "0.14 eV, 10% of their mean size", "signs": "agree"}, "in_rev-vdW-DF2": {"move_off_the_site_Å": 0.9, "height_over_the_clean_face's_outermost_atoms_Å": 0.28, "nearest_neighbours_Å": {"Ni": [2.48, 2.48, 2.49, 2.49, 2.73]}, "bader_charge_e": 0.35, "largest_move_of_a_film_atom_Å": 0.2, "it_and_its_neighbours_Å": "Sn 0.00 0.00 0.28; Ni 1.95 -1.19 -0.69; Ni 0.12 2.28 -0.69; Ni -2.22 1.10 0.05; Ni -0.34 -2.46 0.05; Ni -2.04 -1.07 -1.19"}}, {"site_under_the_outermost_atoms_Å": 3.1, "the_guest_lies": "in the site", "formation_energy_eV": {"rev-vdW-DF2": 1.73, "RPBE": 1.77, "BEEF-vdW": 1.76, "r²SCAN+rVV10": 1.93, "range": "0.20 eV, 11% of their mean size", "signs": "agree"}, "energy_over_that_at_3.5_Å_eV": {"rev-vdW-DF2": 0.07, "RPBE": 0.03, "BEEF-vdW": 0.04, "r²SCAN+rVV10": 0.04, "range": "0.04 eV, of values near zero", "signs": "too near zero to tell"}, "in_rev-vdW-DF2": {"move_off_the_site_Å": 0.05, "height_over_the_clean_face's_outermost_atoms_Å": -3.04, "nearest_neighbours_Å": {"Ni": [2.45, 2.46, 2.46, 2.46, 2.52, 2.52, 2.54, 2.6, 2.69, 2.69]}, "bader_charge_e": 0.5, "largest_move_of_a_film_atom_Å": 0.25, "it_and_its_neighbours_Å": "Sn 0.00 0.00 -3.04; Ni 2.17 1.14 -2.88; Ni -0.18 -2.31 -3.84; Ni -2.01 1.16 -3.84; Ni -2.07 -1.09 -2.27; Ni -0.21 2.08 -1.64; Ni 1.60 -1.35 -1.64; Ni -0.30 -0.16 -5.55; Ni -0.30 -0.16 -0.46; Ni 2.09 -1.03 -4.37; Ni 0.33 2.31 -4.37"}}, {"site_under_the_outermost_atoms_Å": 3.5, "the_guest_lies": "in the site", "formation_energy_eV": {"rev-vdW-DF2": 1.66, "RPBE": 1.74, "BEEF-vdW": 1.73, "r²SCAN+rVV10": 1.89, "range": "0.23 eV, 13% of their mean size", "signs": "agree"}, "in_rev-vdW-DF2": {"move_off_the_site_Å": 0.12, "height_over_the_clean_face's_outermost_atoms_Å": -3.41, "nearest_neighbours_Å": {"Ni": [2.44, 2.46, 2.46, 2.48, 2.53, 2.53, 2.53, 2.6, 2.6, 2.89]}, "bader_charge_e": 0.49, "largest_move_of_a_film_atom_Å": 0.34, "it_and_its_neighbours_Å": "Sn 0.00 0.00 -3.41; Ni 2.14 1.13 -3.75; Ni -0.29 -2.36 -2.79; Ni -2.12 1.09 -2.79; Ni -0.49 -0.26 -0.99; Ni -0.39 2.04 -4.86; Ni 1.46 -1.47 -4.86; Ni -2.07 -1.09 -4.38; Ni 2.03 -1.17 -2.27; Ni 0.18 2.34 -2.27; Ni -0.33 -0.18 -6.27"}}], "doubts": ["Some of these results are doubtful; see the notes after them."], "notes_on_the_results": {"doubts": ["The clean slab may be a magnet, as its test with spin gave no usable energy."]}, "run_times": ["rev-vdW-DF2 single points on a crystal at several volumes in VASP, 3 runs (2 to 12 atoms): 395 to 1,033 s each on 16 vCPUs (AMD EPYC).", "RPBE single points on a crystal at several volumes in VASP, 3 runs (2 to 12 atoms): 23 to 621 s each on 16 vCPUs (AMD EPYC, Intel Xeon).", "BEEF-vdW single points on a crystal at several volumes in VASP, 3 runs (2 to 12 atoms): 395 to 1,097 s each on 16 vCPUs (AMD EPYC, Intel Xeon).", "r²SCAN+rVV10 single points on a crystal at several volumes in VASP, 3 runs (2 to 12 atoms): 303 to 1,146 s each on 16 vCPUs (AMD EPYC).", "a search with the learned potential PET-MAD, 4 runs (60 atoms): 59 to 85 s each on 16 vCPUs (AMD EPYC).", "rev-vdW-DF2 relaxation of a slab in VASP, with the learned potential PET-MAD choosing the steps, 5 runs (60 atoms): 646 to 1,276 s each on 16 vCPUs (AMD EPYC, Intel Xeon).", "rev-vdW-DF2 single point on a slab in VASP, with Bader's charges by critic2, 4 runs (60 atoms): 460 to 2,821 s each on 16 vCPUs (AMD EPYC).", "RPBE, BEEF-vdW and r²SCAN+rVV10 single points on a slab in VASP, 4 runs (60 atoms): 2,698 to 4,003 s each on 16 vCPUs (AMD EPYC).", "rev-vdW-DF2 test for spin in VASP, 4 runs (60 atoms): 5,848 to 7,895 s each on 16 vCPUs (AMD EPYC)."]}